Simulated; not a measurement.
{"formula": "NaSbSeS", "space_group": "R3m", "property": "Bader charges", "method": {"name": "r²SCAN, with Bader's analysis of the density", "program": "our DFT code", "known_error": "In our tests on over 100 crystals, our DFT code's and VASP's mean charges of an element differed by 0.01 e in the median, and by about 0.3 e at most, in perchlorates, where our DFT code's match a calculation with all the electrons."}, "notes": ["A Bader charge is not an oxidation state: in a salt it's usually smaller, and in an alloy it also counts how the atoms share the space.", "Our own script averages the atoms' charges, and gives any maximum of the density on a bond between two like atoms of a non-metal or metalloid to those atoms.", "The values leave out spin–orbit coupling.", "The remaining notes are on the crystal's structure and ground state.", "With spin–orbit coupling a gap in r²SCAN is usually too narrow, so it needn't be nearer the real one than the gap without."], "caution": "The crystal's structure or ground state is in some doubt; see the notes after the results.", "values": {"mean_charges_e": {"Na": 0.86, "Sb": 1.19, "Se": -0.95, "S": -1.09}, "mean_basin_volumes_Å3": {"Na": 9.6, "Sb": 21.2, "Se": 34.9, "S": 31.6}}, "structure": {"cell": {"a": 4.042, "c": 20.616}, "sites": [["Na", "3a", 0, 0, 0], ["Sb", "3a", 0, 0, 0.4914], ["Se", "3a", 0, 0, 0.2391], ["S", "3a", 0, 0, 0.7499]], "relaxed_in": "r²SCAN", "starting_structure": "a calculated one from the Alexandria database"}, "ground_state": {"method": "r²SCAN", "program": "our DFT code", "energy_above_hull_meV_per_atom": 52, "magnetic_order": "none"}, "notes_on_the_results": {"notes": ["The remaining notes are on the crystal's structure and ground state.", "Without spin–orbit coupling, a narrow gap in r²SCAN of a compound of Sb, Te, Hg or Tl can be too wide as well as too narrow."]}, "run_times": {"this_property": ["Our DFT code, r²SCAN single point with Bader charges (4 atoms, 400 k-points): 13 s on 4 vCPUs (Intel Xeon)."]}}